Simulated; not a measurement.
{"formula": "C16H36N4NiO4P2S4", "space_group": "P-1", "property": "effective masses", "method": {"name": "r²SCAN+rVV10 without spin–orbit coupling or phonons, as the bare bands' conductivity masses, averaged over each edge's carriers at 300 K", "program": "The DFT code and BoltzTraP2 26.3.1"}, "notes": ["A carrier's mass is the harmonic mean over directions.", "The distance to the next band is the least at one k-point, among the states within 0.1 eV of the edge.", "A density-of-states mass gives the effective density of states at 300 K, and can lie under the conductivity mass where a band isn't parabolic.", "Values are capped at 50 mₑ. A heavier mass is only rough, and the interpolation's noise can make it far too light.", "Coordinates of k are in the reciprocal axes of the conventional cell."], "caution": "Some of these results are doubtful; see the notes after them.", "values": {"electron_mass_mₑ": 5.3, "electron_masses_by_direction_mₑ": {"along b": 1.8, "at 19° from the normal to the ab plane": "over 50", "at 21° from the normal to the bc plane": "over 50"}, "electron_density_of_states_mass_mₑ": 8.5, "effective_density_of_conduction_states_at_300_K_per_cm3": 6.2e+20, "conduction_bottom_at": "Γ", "distance_to_the_next_conduction_band_eV": 1.54, "hole_mass_mₑ": "over 50", "hole_masses_by_direction_mₑ": {"at 7° from b": "over 50", "at 8° from the normal to the bc plane": "over 50", "at 2° from the normal to the ab plane": "over 50"}, "hole_density_of_states_mass_mₑ": 22, "effective_density_of_valence_states_at_300_K_per_cm3": 2.7e+21, "valence_top_at": "zone-boundary point k = (0, 0.5, −0.5)", "distance_to_the_next_valence_band_eV": 0.18}, "structure": {"cell": {"a": 8.538, "b": 8.676, "c": 9.482, "alpha": 93.85, "beta": 90.23, "gamma": 110.48}, "sites": [["N", "2i", 0.1009, 0.5876, 0.2229], ["N", "2i", 0.2197, 0.8616, 0.2792], ["H", "2i", 0.0361, 0.4925, 0.1534], ["H", "2i", 0.1284, 0.015, 0.5139], ["H", "2i", 0.1473, 0.6003, 0.4419], ["H", "2i", 0.1573, 0.4224, 0.3413], ["H", "2i", 0.1672, 0.3101, 0.5514], ["H", "2i", 0.1842, 0.2326, 0.7164], ["H", "2i", 0.2639, 0.723, 0.8436], ["H", "2i", 0.2759, 0.5229, 0.8344], ["H", "2i", 0.2891, 0.9905, 0.727], ["H", "2i", 0.3222, 0.6165, 0.3374], ["H", "2i", 0.3539, 0.9118, 0.5691], ["H", "2i", 0.3465, 0.6503, 0.6917], ["H", "2i", 0.3673, 0.3519, 0.6319], ["H", "2i", 0.3643, 0.2335, 0.9189], ["H", "2i", 0.4101, 0.3494, 0.1638], ["H", "2i", 0.4458, 0.807, 0.0765], ["H", "2i", 0.4775, 0.1072, 0.649], ["H", "2i", 0.4404, 0.6004, 0.0701], ["Ni", "1a", 0, 0, 0], ["C", "2i", 0.1207, 0.7421, 0.1931], ["C", "2i", 0.1869, 0.555, 0.343], ["C", "2i", 0.2422, 0.2592, 0.6142], ["C", "2i", 0.2534, 0.1035, 0.542], ["C", "2i", 0.3495, 0.0233, 0.6266], ["C", "2i", 0.3387, 0.6496, 0.8065], ["C", "2i", 0.4894, 0.2817, 0.1232], ["C", "2i", 0.4915, 0.2765, 0.9637], ["P", "2i", 0.2634, 0.0538, 0.2642], ["O", "2i", 0.3421, 0.149, 0.409], ["O", "2i", 0.411, 0.1098, 0.1595], ["S", "2i", 0.0098, 0.7561, 0.041], ["S", "2i", 0.0683, 0.1203, 0.2139]], "relaxed_in": "r²SCAN+rVV10", "starting_structure": "a measured one from the Crystallography Open Database"}, "ground_state": {"method": "r²SCAN+rVV10", "program": "dft", "energy_above_hull_meV_per_atom": 133, "magnetic_order": "none"}, "notes_on_the_results": {"notes": ["Electrons, whose edge lies at Γ: 1.80 mₑ along b, 210 at 19° from the normal to the ab plane and 1100 at 21° from the normal to the bc plane, with a harmonic mean of 5.34. Their density-of-states mass, with all bands and valleys, is 8.51 mₑ. At the edge's own wavevector, the next band lies 1.64 eV higher. Among the states within 0.1 eV of the edge, that vertical distance falls to about 1.54 eV.", "The valence band comes within 0.02 eV of its top at Γ too.", "Holes, whose edge lies at the zone-boundary point k = (0, 0.5, −0.5): 1200 mₑ at 7° from b, 7100 at 8° from the normal to the bc plane and 26000 at 2° from the normal to the ab plane, with a harmonic mean of 2900. Their band comes within 0.02 eV of that edge at Γ, where the gap counts as direct. Their density-of-states mass, with all bands and valleys, is 22.5 mₑ. At the edge's own wavevector, the next band lies 0.18 eV lower. Among the states within 0.1 eV of the edge, that vertical distance is no smaller.", "HSE06 puts the valence top at zone-boundary point k = (0.5, −0.5, 0.5), so the holes' masses may differ from these.", "The gap of these bands, 1.66 eV, is well under HSE06's with spin–orbit coupling, 3.37, so their edges may be other states than the real ones, or have other shapes.", "The remaining notes are on the crystal's structure and ground state.", "In our tests on crystals of molecules, so narrow a gap in r²SCAN+rVV10 was typically 40 to 50% narrower than HSE06's."], "on_the_method": {"known_error": "We have no test on crystals of molecules or on bands as narrow as its electrons' and holes', whose masses depend strongly on the functional, and whose real carriers often hop as small polarons."}}, "run_times": {"this_property": ["r²SCAN+rVV10 single point with band energies, 4 runs (67 atoms, 18 k-points): from 22 s (bands at 61 k-points) to 70 s (bands at 320 k-points) on 16 vCPUs (AMD EPYC), summing to 3.5 min.", "BoltzTraP2, band interpolation and Boltzmann transport (67 atoms, 4 bands, 284 irreducible k-points): 2 s on 4 vCPUs (Intel Xeon).", "Together these used 56 vCPU-minutes."]}}